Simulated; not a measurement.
{"formula": "MgTaCoIr", "space_group": "F-43m", "property": "relaxed structure and formation energy", "method": {"name": "r²SCAN", "program": "our DFT code", "known_error": "On magnetic metals in our tests, it missed measured formation enthalpies by 0.08 eV per atom and volumes by 2% on average. Its competing phases and elements may have used any of our builds. Put on one zero, their energies agreed within 0.13 meV per atom in nine of ten, but about one magnetic run in fifty ended in another state."}, "notes": ["A learned potential took the relaxation's first steps, and DFT finished it. No distortion of lower symmetry was looked for, except any that an order of spins or orbitals brings, so the crystal may be unstable against one.", "The values with spin–orbit coupling rest on a further run, with no atom moved and the spins started along c. All the others leave it out.", "The hull is built from a list of measured and predicted phases of these elements, in the same method. Most of those were relaxed by a learned potential and then loosely by DFT, which in a few left the potential's cell as it was.", "In our tests the cohesive energies of 22 transition metals missed by 0.4 eV per atom on average, and a compound carries its elements' errors in proportion.", "The states at the Fermi level are averaged over about 0.1 eV.", "Our list of phases has no other structure of this formula, so none was compared.", "r²SCAN puts the magnetic metals Cr, Fe and Co too low in energy beside many of their compounds, so one that has been made can seem unstable, most of all where that element is among its competing phases. In our tests, the formation energies of CoSb, Co₂P, Zr₂Co, HfCo₂, FeGe, FeSi and Cr₃Si lay about 0.1 to 0.2 eV per atom above measured ones, but those of Pt's alloys with Cr or Fe (CrPt₃, FePt, FePt₃ and Fe₃Pt) lay about as far below.", "r²SCAN can give a metal moments that are too large, or that the real one lacks, and can choose the wrong order."], "values": {"formation_energy_eV_per_atom": -0.453, "energy_above_hull_meV_per_atom": 0, "cohesive_energy_eV_per_atom": 5.83, "band_gap_eV": 0.0, "states_at_fermi_level_per_eV_per_atom": 0.33, "unenhanced_sommerfeld_coefficient_mJ_per_K2_per_mol_of_atoms": 0.77, "density_g_per_cm3": 12.85, "volume_Å3_per_atom": 14.74, "magnetic_order": "antiferromagnetic", "kind_of_order_is_decided_in_this_method": true, "net_moment_μB_per_formula_unit": 0.0, "formation_energy_with_spin_orbit_eV_per_atom": -0.455, "band_gap_with_spin_orbit_eV": 0.0, "states_at_fermi_level_with_spin_orbit_per_eV_per_atom": 0.31, "dimensions_of_bonding": 3, "is_polar": false, "nearest_neighbours_Å": {"Mg–Co": 2.68, "Mg–Ir": 2.68, "Ta–Co": 2.68}, "neighbours": {"Mg": "4 Co at 2.68 Å, 4 Ir at 2.68 Å and 6 Ta at 3.09 Å", "Ta": "4 Co at 2.68 Å, 4 Ir at 2.68 Å and 6 Mg at 3.09 Å", "Co": "4 Ta at 2.68 Å, 4 Mg at 2.68 Å and 6 Ir at 3.09 Å", "Ir": "4 Mg at 2.68 Å, 4 Ta at 2.68 Å and 6 Co at 3.09 Å"}, "lowest_mixture_of_other_formulas": [{"formula": "Mg2TaIr3", "space_group": "Cmmm", "share_of_atoms": 0.429, "formation_energy_eV_per_atom": -0.649, "structure_is_from": "Alexandria"}, {"formula": "TaCo", "space_group": "Pm-3m", "share_of_atoms": 0.357, "formation_energy_eV_per_atom": -0.207, "structure_is_from": "the Materials Project"}, {"formula": "Mg3Ir", "space_group": "P6_3cm", "share_of_atoms": 0.143, "formation_energy_eV_per_atom": -0.35, "structure_is_from": "the Materials Project"}, {"formula": "Co", "share_of_atoms": 0.071}], "energy_above_that_mixture_meV_per_atom": -50}, "structure": {"cell": {"a": 6.178}, "sites": [["Mg", "4a", 0, 0, 0], ["Ta", "4b", 0.5, 0.5, 0.5], ["Co", "4c", 0.25, 0.25, 0.25], ["Ir", "4d", 0.75, 0.75, 0.75]], "relaxed_in": "r²SCAN", "before_relaxation": {"source": "a calculated one from the Alexandria database", "space_group": "F-43m", "cell": {"a": 6.203}, "sites": [["Mg", "4a", 0, 0, 0], ["Ta", "4b", 0.5, 0.5, 0.5], ["Co", "4c", 0.25, 0.25, 0.25], ["Ir", "4d", 0.75, 0.75, 0.75]]}}, "repeats": [{"of": "relaxation and ground state", "report": ["VASP relaxed MgTaCoIr again in r²SCAN, from our DFT code's structure but with its own starting spins, with VASP's own PAW files and energies of the elements. Our DFT code's values are in brackets.", "It has space group F-43m, with a = 6.174 Å (6.178 Å).", "Formation energy: −0.462 eV per atom (−0.453).", "Volume: 14.71 Å³ per atom (14.74).", "Gap: 0.00 eV (0.00).", "Net moment: 0.00 μB per formula unit (0.00).", "Largest site moment: 1.51 μB (1.51).", "Magnetism: antiferromagnetic, with no net moment. Spins are opposed in 2/3 of the Co–Co pairs at 4.37 Å and in none at 6.17 Å. The spins form alternating (100) layers, 3.1 Å apart. The moments within atomic spheres, whose radii are about 0.4 of each atom's shortest bond and so grow with it, are Co ±1.51, Ir ±0.09 μB.", "This is the lowest state found from five collinear starts. On the structure relaxed from parallel spins, rougher runs with fewer k-points give the states these energies in meV per Co, by the share of Co–Co pairs that are opposed: this order (2/3 at 4.36 Å and none at 6.17 Å), −24; parallel, 0; 2/3 at 4.36 Å and 1/3 at 6.17 Å, +48; half at 4.36 Å and all at 6.17 Å, +229. With each relaxed and with the full k-points, this state lies 25 meV per Co below parallel spins. The list leaves out the state without moments, which lies at +450."], "run_times": {"this_calculation": ["The learned potential PET-OMat, finite-difference Hessian to precondition DFT's relaxation, 3 runs: from 9 s (4 atoms) to 9 s (8 atoms) on 4 vCPUs (AMD EPYC), summing to 27 s."]}}], "notes_on_the_results": {"notes": ["The formation energy is relative to hcp Mg, bcc Ta, ferromagnetic fcc Co (lower in r²SCAN than its usual form) and fcc Ir."]}, "run_times": {"relaxation_and_ground_state": ["The learned potential PET-OMat, first guess at the structure, which DFT may not use (4 atoms): 8 s on 4 vCPUs (AMD EPYC).", "Our DFT code, r²SCAN single point, 7 runs: from 5 s (4 atoms, 9×9×9 k-mesh, light settings) to 22 s (8 atoms, 512 k-points, spin-polarised, light settings) on 4 vCPUs (AMD EPYC), summing to 86 s.", "Our DFT code, r²SCAN single point, 2 runs (spin-polarised): 13 s (16 atoms, 256 k-points, light settings) and 27 s (8 atoms, 2,048 k-points) on 16 vCPUs (AMD EPYC).", "Our DFT code, r²SCAN relaxation (4 atoms, 9×9×9 k-mesh, spin-polarised, 4 steps): 11 s on 4 vCPUs (AMD EPYC).", "Our DFT code, r²SCAN relaxation, 3 runs (spin-polarised, 4 steps): from 11 s (4 atoms, 15×15×15 k-mesh) to 36 s (8 atoms, 2,048 k-points) on 16 vCPUs (AMD EPYC), summing to 58 s.", "Our DFT code, r²SCAN single point with band energies (8 atoms, 2,048 k-points, bands at 186 k-points, spin-polarised): 33 s on 16 vCPUs (AMD EPYC).", "Our DFT code, r²SCAN single point with density of states (8 atoms, 245 k-points, 1,960-point k-mesh for the density of states, spin-polarised): 17 s on 16 vCPUs (AMD EPYC).", "Our DFT code, r²SCAN+SOC single point with density of states (8 atoms, 245 k-points, 1,960-point k-mesh for the density of states): 35 s on 16 vCPUs (AMD EPYC).", "Together these used 56 vCPU-minutes."]}}